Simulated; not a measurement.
{"formula": "Au5Ga2Ge2", "space_group": "C2/m", "property": "electric field gradients and quadrupole couplings", "method": {"name": "r²SCAN", "program": "dft", "known_error": "These runs use's own PAW data, which differ from the ground state's."}, "notes": ["The gradients are for atoms at rest. Vzz is the tensor's principal value of largest size. A coupling is the size of eQVzz/h, for the isotope's tabulated quadrupole moment Q (Stone, IAEA, INDC(NDS)-0833, 2021). A site's number counts its element's sites in the structure's order.", "Spin–orbit coupling is left out, which can move the gradients at and beside Au. In our tests it moved some heavy elements' by next to nothing, and Bi's in Bi₂Se₃ by over half."], "caution": "Some of these results are doubtful; see the notes after them.", "structure": {"cell": {"a": 12.935, "b": 3.815, "c": 8.598, "beta": 123.36}, "sites": [["Au", "2a", 0, 0, 0], ["Au", "4i", 0.1017, 0, 0.7822], ["Au", "4i", 0.3905, 0, 0.691], ["Ga", "4i", 0.3383, 0, 0.9619], ["Ge", "4i", 0.1477, 0, 0.5311]], "relaxed_in": "r²SCAN", "starting_structure": "a calculated one from the Alexandria database"}, "values": {"sites": {"Au1": {"Vzz_1e21_V_per_m2": -13.3, "asymmetry": 0.42, "Vzz_axis": "towards a neighbouring Au", "isotope": "197Au", "quadrupole_coupling_size_MHz": 176, "highest_NQR_line_MHz": 90.5}, "Au2": {"Vzz_1e21_V_per_m2": -19.1, "asymmetry": 0.72, "Vzz_axis": "towards a neighbouring Au", "isotope": "197Au", "quadrupole_coupling_size_MHz": 253, "highest_NQR_line_MHz": 137}, "Au3": {"Vzz_1e21_V_per_m2": -5.82, "asymmetry": 0.32, "Vzz_axis": "along c (towards a neighbouring Ga)", "isotope": "197Au", "quadrupole_coupling_size_MHz": 77.0, "highest_NQR_line_MHz": 39.1}, "Ga": {"Vzz_1e21_V_per_m2": -4.26, "asymmetry": 0.16, "isotope": "69Ga", "quadrupole_coupling_size_MHz": 17.6, "highest_NQR_line_MHz": 8.85}, "Ge": {"Vzz_1e21_V_per_m2": -5.89, "asymmetry": 0.12, "isotope": "73Ge", "quadrupole_coupling_size_MHz": 27.9, "highest_NQR_line_MHz": 4.64}}}, "ground_state": {"method": "r²SCAN", "program": "dft", "energy_above_hull_meV_per_atom": 85, "magnetic_order": "none"}, "notes_on_the_results": {"notes": ["By Löwdin's projections in the DFT code, Au1's d orbitals hold 9.64 electrons, and dxy + dx²−y² − (dxz + dyz)/2 − dz² is +0.01, with z along the axis of Vzz; Au2's d orbitals hold 9.59 electrons, and dxy + dx²−y² − (dxz + dyz)/2 − dz² is +0.04, with z along the axis of Vzz; Au3's d orbitals hold 9.58 electrons, and dxy + dx²−y² − (dxz + dyz)/2 − dz² is +0.04, with z along the axis of Vzz. These counts move charge from anions to cations, so they compare only between sites with like neighbours, and to about 0.03 electron. A positive imbalance makes Vzz more positive, but uneven p orbitals, which aren't counted, often outweigh it.", "The gradient at Au1, Au2 and Au3 is less sure than the known error says. Those of linear gold(I) were 11 to 38% too small, and those of square-planar gold(III) up to 1.9 mm/s off, most of all where the measured one is near zero.", "At Ga and Ge, a coarser mesh of k-points may change the gradient by up to a quarter, or by 0.04 × 10²¹ V/m² where it is small."]}, "run_times": {"this_property": ["r²SCAN single point with electric field gradients (9 atoms, 2,400 k-points): 96 s on 16 vCPUs (Intel Xeon).", "r²SCAN single point with electric field gradients on a coarser k-mesh as a check (9 atoms, 1,080 k-points): 87 s on 4 vCPUs (Intel Xeon).", "r²SCAN single point (9 atoms, 540 k-points): 18 s on 16 vCPUs (Intel Xeon).", "Together these used 36 vCPU-minutes."]}}